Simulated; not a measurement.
{"formula": "Sr3WO6", "space_group": "P2_1/c", "property": "surface energy and band edges", "of": {"face": "(0 1 0)", "termination": "O, with O at 0.39 Å and SrO at 1.14 Å beneath it as cut"}, "method": {"name": "r²SCAN on a slab, with HSE06 for the band edges that are marked so", "program": "dft", "known_error": "In our tests on ten faces, ionisation energies were on average 0.4 eV off in HSE06 and 0.8 in r²SCAN, and up to 1.1 and 1.7 too low (MgO), and seven faces' affinities 0.3 and 0.4 eV off on average, and up to 0.9 and 1.2; the surface energy is untested."}, "notes": ["The band edges are the crystal's own, and leave out the face's states in the gap.", "The cut parts a slightly buckled plane of atoms, and a face that ends in the whole plane can have very different values.", "The cut breaks 16.5 Sr–O (2.42 to 2.84 Å) and 4.1 W–O (1.94 Å) bonds per nm², for the two new faces together.", "The slab is bare and stoichiometric. A learned potential (PET-OMat) chose its cut and starting positions, from which r²SCAN relaxed it, with its middle held. A reconstruction may have been missed.", "The values leave out spin–orbit coupling.", "The remaining notes are on the crystal's structure and ground state.", "In a wide-gap oxide of Ti, V, Nb, Ta, Mo or W, the gap in r²SCAN is typically 0 to 15% below the measured edge of absorption, by our tests."], "caution": "Some of these results are doubtful; see the notes after them.", "values": {"surface_energy_J_per_m2": 1.0, "ionisation_energy_eV": 6.05, "electron_affinity_eV": 2.54, "ionisation_energy_hse06_eV": 6.79, "electron_affinity_hse06_eV": 2.24, "gap_at_face_eV": 2.52, "filled_surface_states_above_valence_top_eV": 0.99, "tensile_surface_stress_averaged_over_directions_N_per_m": 0.4, "outer_atoms_move_out_from_slab_middle_A": {"O": -0.46}}, "structure": {"cell": {"a": 5.821, "b": 6.07, "c": 10.18, "beta": 124.89}, "sites": [["Sr", "2a", 0, 0, 0], ["Sr", "4e", 0.2314, 0.0519, 0.7454], ["W", "2d", 0.5, 0, 0.5], ["O", "4e", 0.1858, 0.1731, 0.4552], ["O", "4e", 0.2697, 0.7371, 0.4355], ["O", "4e", 0.385, 0.0467, 0.2828]], "relaxed_in": "r²SCAN", "starting_structure": "a calculated one from the Materials Project", "slab": {"atoms": 60, "thickness_A": 18.2, "surface_cell": {"a": 5.82, "b": 8.35, "gamma": 90.0}}}, "ground_state": {"method": "r²SCAN", "program": "dft", "energy_above_hull_meV_per_atom": 6, "magnetic_order": "none"}, "notes_on_the_results": {"notes": ["Another cut of this face, which the learned potential puts about as low or lower, wasn't calculated to the end or failed a check.", "The remaining notes are on the crystal's structure and ground state.", "The crystal lies 6 meV per atom above another structure of this formula, one from the Materials Project in space group P1."]}, "run_times": {"this_property": ["The learned potential PET-OMat, first guess at the structure, which DFT may not use (20 atoms): 10 s on 4 vCPUs (AMD EPYC).", "The learned potential PET-OMat, screening and relaxations of candidate slabs, 3 runs (at most 128 atoms): from 3.4 min (1 face) to 21 min (14 faces) on 16 vCPUs (AMD EPYC), summing to 30 min.", "r²SCAN single point, 7 runs (cell with vacuum): from 19 s (40 atoms, 12 k-points) to 38 s (60 atoms, 16 k-points) on 16 vCPUs (AMD EPYC), summing to 3.4 min.", "r²SCAN single point, 3 runs (40 atoms, cell with vacuum): from 34 s to 48 s (both of those: 6 k-points) on 4 vCPUs (AMD EPYC), summing to 2.0 min.", "r²SCAN single point, 4 runs: from 11 s (20 atoms, 48 k-points) to 76 s (40 atoms, 16 k-points, cell with vacuum) on 4 vCPUs, summing to 1.9 min.", "r²SCAN relaxation in a fixed cell (40 atoms, 9 k-points, cell with vacuum, 8 steps): 2.9 min on 4 vCPUs (AMD EPYC 7R13).", "r²SCAN relaxation in a fixed cell, 6 runs (cell with vacuum): from 23 s (40 atoms, 6 k-points, 7 steps) to 58 s (60 atoms, 9 k-points, 10 steps) on 16 vCPUs (AMD EPYC), summing to 3.5 min.", "r²SCAN single point with band energies, 3 runs (60 atoms, cell with vacuum): from 67 s (12 k-points, bands at 16 k-points) to 88 s (16 k-points, bands at 29 k-points) on 16 vCPUs (AMD EPYC), summing to 4.0 min.", "r²SCAN single point with band energies, 2 runs (20 atoms, 24 k-points, bands at 1 k-point): 11 to 12 s each on 4 vCPUs (AMD EPYC).", "HSE06 single point with band energies (20 atoms, 24 k-points, bands at 5 k-points): 28 s on 16 vCPUs (AMD EPYC).", "HSE06 single point, 3 runs (40 atoms, cell with vacuum): from 39 s (4 k-points) to 76 s (6 k-points) on 16 vCPUs (AMD EPYC), summing to 2.9 min.", "Together these used 12 vCPU-hours.", "These runs were for 4 cuts of its faces together."]}}